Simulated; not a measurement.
{"fragment": "CHOH", "formula": "CH2O", "covered_by": "N(CH3)2*, 3 in the cell, or 2.7 a nm²", "face": "Mo(110)", "about": "Part of a network of reactions for the thermal atomic layer deposition of Mo on itself. The slab was cut from the crystal at rev-vdW-DF2's lattice (a = 3.149 Å), and is 6.7 Å thick, with its lowest 50% of atoms held. In rev-vdW-DF2's tests of this slab with Cl, CO and an adatom, a finer k-mesh than the energies' moved an energy of adsorption by up to 0.03 eV (1.5%), a wider cell (where the site was the same) by 0.02 eV (0.8%), and more held layers by 0.02 eV (0.9%), where the percentages are of those energies' mean size. ", "method": "Plane-wave PAW DFT in our DFT code. rev-vdW-DF2 made the structures and vibrations, from starts that learned potentials proposed, and r²SCAN+rVV10, optB88-vdW and RPBE are single points on those structures. optB88-vdW is close kin to rev-vdW-DF2, so their agreement shows little. RPBE has no dispersion, so it binds large fragments too weakly, to the slab and to each other. A star marks what is adsorbed. Energies are electronic, with no zero-point energy unless they say so. PET-MAD ran with D3 dispersion. The slab is Mo64, with its lowest 32 atoms held, in a cell of 1.12 nm² by 22.5 Å, with a dipole correction. Its k-mesh is 2×2 shifted for structures and 3×3 for energies, which are extrapolated from a Gaussian smearing of 0.2 eV. Each energy had a search for lower electronic states. rev-vdW-DF2's also tested for a magnet, and the other methods have spin only where it found one. In a bond or a structure the slab's atoms are marked (s) and the layer's (l), and z is from the slab's highest atom under the layer alone. Atoms count as bonded within 1.22 times the sum of their covalent radii plus 0.1 Å, and hollows of different stacking aren't told apart. Wavenumbers are with the slab held still, so by the reduced mass the stretch of a bond to one of its atoms is too low, by up to about half where that atom is much the lighter. The layer is held still too, so the stretch of a heavy atom's bond to one of its light atoms can be several times too low. The layer's copies are spectators, and whatever the equation names is added to them. Every structure has that same count, which stay whole on the slab but are arranged anew, and its energy is taken against the layer alone, as its own search arranged it, which needn't be the lowest way. What is added can squeeze the spectators into the rest of a small cell, which can cost more than on a wide face at this coverage. Only a metal atom that is added, bare or in a complex, may bond to spectators, and not if one of its ligands is their like. Any other bond to one counts as another species, and so as another step. Whether such a layer would form, or last at a process's temperature, isn't tested here.", "the_layer_alone_in_rev-vdW-DF2": {"copies_by_their_bonds": {"N to 2 Mo": 3}}, "known_errors": ["Against 9 binding energies of H, O and small molecules on Ru, Rh and Ir, derived from measurements, the mean absolute error was 0.33 eV (29% of the mean size) in rev-vdW-DF2, 0.49 (43%) in r²SCAN+rVV10, 0.33 (29%) in optB88-vdW and 0.29 (25%) in RPBE. In rev-vdW-DF2, all of them were too strong. RPBE's error is mostly that of NH₃ and two alkanes, which it binds too weakly or not at all. In rev-vdW-DF2, 7 differences between them of over 0.2 eV (0.61 on average) were 25% off, and 100% had the right sign. So rev-vdW-DF2 missed our pass mark (0.2 eV and 25%, with differences under 50% off and 85% right in sign). Trends between faces are barely tested. No measured case had a halogen, a precursor or a large ligand, or was on Mo or a compound.", "That check is of clean faces. Among spectators only two values were checked, water's binding among O on Ru and CO's barrier to burning among O on Rh (with 0.44 of a layer, against the measured 0.5), and the mean absolute error was 0.18 eV (20% of the mean size) in rev-vdW-DF2, 0.33 (37%) in r²SCAN+rVV10, 0.18 (21%) in optB88-vdW and 0.27 (30%) in RPBE. These are too few for a pass.", "A lower arrangement may exist. A fragment that is no step's reactant has seldom had such a start.", "Of 161 random states and tops on covered faces, a search twice as long from another seed found one lower by over 0.1 eV for 29 (18%), by 1.12 eV at most, and only a higher one for 25. It found one for 1 of the 2 that had none.", "In 14 random cases with no spin in the narrower cells, VASP's r²SCAN+rVV10 gave the saddles' heights over their two ends within 0.008 eV of this program's on average (1.0% of their mean size), and 0.04 eV at worst."], "search": "The learned potential PET-MAD relaxed 72 starts, and then 32 changes to the lowest. Some were set aside, as it broke up (2 starts). Another learned potential relaxed the lowest again. DFT relaxed 5 of the proposed structures.", "reaction": "CH4(g) + H2O(g) → CHOH* + 2 H2(g)", "its_energy_eV": {"covered": {"rev-vdW-DF2": 0.95, "r²SCAN+rVV10": 1.0, "optB88-vdW": 0.97, "RPBE": 1.8, "range": "0.85 eV, 72% of their mean size (0.05 eV without RPBE)", "signs": "agree"}, "clean": {"rev-vdW-DF2": 0.97, "r²SCAN+rVV10": 1.02, "optB88-vdW": 0.99, "RPBE": 1.75}}, "rise_from_the_clean_face_eV": {"rev-vdW-DF2": -0.02, "r²SCAN+rVV10": -0.03, "optB88-vdW": -0.03, "RPBE": 0.05, "range": "0.08 eV, of values near zero (0.01 eV without RPBE)", "signs": "too near zero to tell"}, "in_rev-vdW-DF2": {"bonded": "C to 3 Mo; H to 1 Mo; O to 1 Mo", "bonded_on_the_clean_face": "C to 3 Mo; H to 1 Mo; O to 1 Mo", "bonds_to_the_slab_Å": {"C1–Mo(s)": [2.1, 2.22, 2.3], "H2–Mo(s)": [2.06], "O3–Mo(s)": [2.31]}, "own_bonds_Å": {"C1–H2": 1.16, "C1–O3": 1.46, "O3–H4": 0.98}, "bader_charge_e": -0.83, "bader_charges_e": {"C1": -0.3, "H2": -0.03, "O3": -1.04, "H4": 0.55}, "work_function_eV": {"the_layer_alone": 3.48, "with_it": 3.39}, "wavenumbers_cm-1": "160 181 280 321 474 569 601 845 1132 1304 2396 3431", "to_the_nearest_spectators_Å": ["O3–C(l) 3.19", "H2–H(l) 3.36", "H4–H(l) 3.40"], "structure_Å": "C1 0.00 0.00 1.38; H2 -0.92 -0.46 1.91; O3 0.32 1.17 2.19; H4 1.30 1.14 2.31; Mo(s) -1.56 -0.72 -0.03; Mo(s) 1.30 -0.83 -0.05; Mo(s) 0.25 1.81 -0.03; C(l) -2.05 3.25 2.66; H(l) -0.97 -3.82 2.09; H(l) 4.51 0.56 3.26"}, "doubts": ["Some of these results are doubtful; see the notes after them."], "notes_on_the_results": {"doubts": ["In rev-vdW-DF2 1 of 5 starts of CHOH* on the clean face didn't stay as they were. The lowest of those became COH* + H*, 0.67 eV below the given state, which may be short-lived."]}, "run_times": ["a search for a fragment's layers with the learned potential PET-MAD (136 atoms): 2,316 s on 16 vCPUs (AMD EPYC).", "anneals by molecular dynamics, and relaxations with a learned potential, and not DFT (91 atoms): 99 s on one shared H100.", "relaxations with a learned potential, and not DFT, 2 runs (91 to 95 atoms): 2 s each on one shared H100.", "rev-vdW-DF2 relaxation of a slab in our DFT code, 10 runs (91 to 95 atoms): 76 to 131 s each on 16 vCPUs (AMD EPYC, Intel Xeon).", "rev-vdW-DF2 single point on a slab in our DFT code, with a search for lower electronic states, 5 runs (91 to 95 atoms): 29 to 574 s each on 16 vCPUs (AMD EPYC, Intel Xeon).", "a search for a fragment's poses with the learned potential PET-MAD (68 atoms): 107 s on 16 vCPUs (AMD EPYC).", "a search for a fragment's poses among spectators with the learned potential PET-MAD (95 atoms): 328 s on 16 vCPUs (Intel Xeon).", "r²SCAN+rVV10 single point on a slab in our DFT code, with a search for lower electronic states, 2 runs (91 to 95 atoms): 415 to 449 s each on 16 vCPUs (Intel Xeon).", "optB88-vdW single point on a slab in our DFT code, with a search for lower electronic states, 2 runs (91 to 95 atoms): 137 to 220 s each on 16 vCPUs (Intel Xeon).", "RPBE single point on a slab in our DFT code, with a search for lower electronic states, 2 runs (91 to 95 atoms): 36 to 41 s each on 16 vCPUs (AMD EPYC).", "rev-vdW-DF2 force constants of an adsorbate by finite differences in our DFT code (95 atoms): 774 s on 16 vCPUs (AMD EPYC)."]}